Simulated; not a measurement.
{"formula": "PbNpIrO6", "space_group": "P-31c", "property": "magnetic ground state among collinear orders", "method": {"name": "r²SCAN", "program": "dft", "known_error": "On compounds of Ce, Yb and the actinides in our tests, it told rightly whether a magnet has a net moment or is an antiferromagnet in 29 of 41, and gave moments to 30 of 43 that have no magnetic order."}, "notes": ["The moments are spins alone, and a site's is that within a sphere whose radius is about 0.4 of its atom's shortest bond. That holds only a third to three quarters of a 4d or 5d ion's spin.", "The values with spin–orbit coupling rest on a further run, with no atom moved and the spins started along c. All the others leave it out. A small change in an actinide's spin doesn't show that the coupling matters little.", "A partly filled 5f shell has several states in r²SCAN, and a calculation can end in one that is up to 0.1 eV per atom above the lowest, with another gap and another ranking of the magnetic orders.", "The moments on neptunium are the spins alone, without the orbital moment, which opposes the spin and is usually as large or larger. The real moments on neptunium, and their order, may be quite different, or they may vanish.", "r²SCAN puts the filled 5f levels of neptunium too high and the empty ones too low, so the real gap may be much wider than r²SCAN's, as it was by 1.5 to 2 eV in our tests of three dioxides.", "The ground state's band edges weren't searched for again with spin–orbit coupling, so its gap with that may be too wide. The ground state's two gaps alone don't show whether spin–orbit coupling has inverted the bands.", "With spin–orbit coupling a gap in r²SCAN is usually too narrow, unless the bands are inverted, so it needn't be nearer the real one than the gap without.", "The magnetic orders were compared without spin–orbit coupling, which is strong on Ir, and can change which is lowest."], "caution": "Some of these results are doubtful; see the notes after them.", "values": {"magnetic_order": "antiferromagnetic", "kind_of_order_is_decided_in_this_method": true, "net_moment_μB_per_formula_unit": 0.0, "site_moments_μB": {"Np": [1.11, -1.11], "Ir": [0.42, -0.42], "O": [0.14, -0.14, 0.06, -0.06, 0.0]}, "with_spin_orbit": {"sizes_of_spin_moments_μB": {"Np": 1.01, "Ir": 0.37}}, "without_it_on_the_same_k_points": {"sizes_of_spin_moments_μB": {"Np": 1.11, "Ir": 0.42}}, "list_of_orders": [{"order": "Ir opposed to Np (spins opposed in all of the Ir–Np pairs at 3.07 Å and all at 5.52 Å)", "energy_meV_per_magnetic_atom": 0}, {"order": "spins opposed in half of the Ir–Np pairs at 3.07 Å and half at 5.52 Å", "energy_meV_per_magnetic_atom": 6.3}, {"order": "spins opposed in all of the Ir–Np pairs at 3.07 Å and half at 5.52 Å", "energy_meV_per_magnetic_atom": 11.8}, {"order": "spins opposed in 2/3 of the Ir–Np pairs at 3.07 Å and none at 5.52 Å", "energy_meV_per_magnetic_atom": 23}, {"order": "the ground state's order (spins opposed in 2/3 of the Ir–Np pairs at 3.07 Å and all at 5.52 Å)", "energy_meV_per_magnetic_atom": 32}]}, "structure": {"cell": {"a": 5.313, "c": 11.091}, "sites": [["Pb", "2b", 0, 0, 0], ["Np", "2c", "1/3", "2/3", 0.25], ["Ir", "2d", "2/3", "1/3", 0.25], ["O", "12i", 0.0127, 0.3667, 0.648]], "relaxed_in": "r²SCAN", "starting_structure": "a calculated one from the Alexandria database"}, "ground_state": {"method": "r²SCAN", "program": "dft", "energy_above_hull_meV_per_atom": 107}, "notes_on_the_results": {"notes": ["By their coarse meshes of k-points, the list's energies can be several meV off.", "Spins are opposed in 2/3 of the Np–Np pairs at 5.31 Å and in 1/3 at 6.34 Å. The spins form (100) layers 1.5 to 3.1 Å apart, two up and two down.", "This is the lowest state found from 18 collinear starts. The list's distances and energies, per Np, are from rougher runs with fewer k-points, on the structure to which parallel spins first relaxed. With the two compared states relaxed and with the full k-points, this state lies 23 meV per Np below the state that parallel spins led to. The order that is lowest in the list ends 23 meV per Np above this one. Some spins of a parallel start turned over by themselves, so there is no relaxed parallel state to compare with. The list leaves out further states, from +25 up.", "The state that parallel spins led to gains 38 meV per Np on leaving the crystal's symmetry, under which the electrons share a degenerate level's orbitals equally. That comes from filling some of those orbitals rather than others, together with the distortion, and mostly from the filling if the atoms hardly move. The comparison of the orders allows for it.", "In its magnetic order, a distortion strains the crystal by up to 1.2% and shifts atoms by up to 0.06 Å, which is averaged out in the structure that is given. Before that averaging, Np has 6 O (2 at 2.06, 2 at 2.07 and 2 at 2.14 Å)."]}}